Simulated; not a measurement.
{"formula": "Ba2Zn6GaAl", "space_group": "C2/m", "property": "orbital make-up of the electronic states", "method": {"name": "r²SCAN, with Löwdin's projections of the states", "program": "our DFT code", "known_error": "In our tests on 61 crystals, our DFT code and VASP agreed within 0.05 eV on a centre and 1 point on a share nine times in ten, but another choice of orbitals often changes a share by 10 to 60% of itself, and typically moves a centre by 0.1 eV, or by 0.3 for an early metal's d and 0.7 for a metal's p."}, "notes": ["Our DFT code projects the states on free atoms' orbitals, made orthogonal by Löwdin's method, and our own script averages over energy, so counts and shares are approximate.", "A shell's centre is the mean energy of the middle 80% of its filled states, over all its element's atoms, and its marks are the means around their 10% and 90% points. Its count includes its share of the bonds, so a formally empty shell has one too.", "In our tests against measurement (in arXiv:1505.05245 and arXiv:2007.11150), r²SCAN put the d states of Zn and Cd 1.6 to 3.2 eV too high.", "Energies are from the Fermi level, and states are counted down to −17 eV. A shell may have gaps between its marks, so its centre is a mean and needn't be a level. Weight in a distant band can pull a mark far out, and the centre too.", "Densities of states are of both spins, and are converged to about 5%, except beside narrow peaks and in dips. Those at the Fermi level are averaged over about 0.1 eV, so beside a steep edge they take in its tail.", "The empty d shell of Ba is projected on for the shares, and not for the counts.", "The d shell of Ba is wide enough to take in part of the neighbours' states, so its weight at the Fermi level can be too high.", "These states are calculated without spin–orbit coupling, which would split Ba 5p."], "caution": "Some of these results are doubtful; see the notes after them.", "values": {"filled_shells": {"Ba 5p": {"electrons_per_atom": 6.0, "centre_eV": -13.78, "lower_mark_eV": -14.0, "upper_mark_eV": -13.5}, "Zn 3d": {"electrons_per_atom": 10.0, "centre_eV": -7.56, "lower_mark_eV": -8.1, "upper_mark_eV": -7.2}, "Ga 4s": {"electrons_per_atom": 1.6, "centre_eV": -6.25, "lower_mark_eV": -8.9, "upper_mark_eV": -2.2}, "Ga 4p": {"electrons_per_atom": 3.5, "centre_eV": -2.42, "lower_mark_eV": -6.7, "upper_mark_eV": -0.5}, "Al 3p": {"electrons_per_atom": 3.5, "centre_eV": -2.43, "lower_mark_eV": -6.6, "upper_mark_eV": -0.5}}, "states_at_the_fermi_level_per_eV_per_atom": 0.46, "mean_states_per_eV_per_atom_in_ranges_from_the_fermi_level": {"−1.5 to 0 eV": 0.43, "−0.3 to 0 eV": 0.43, "0 to 0.3 eV": 0.4, "0 to 1.5 eV": 0.37}, "shares_at_the_fermi_level_percent": {"Ba 5d": 36, "Al 3p": 11, "Ga 4p": 11, "Zn 3d": 1, "Ga 4s": 1, "the rest": 40}, "states_at_the_fermi_level_per_eV_per_atom_of_its_element": {"Ba 5d": 0.82, "Zn 3d": 0.009, "Ga 4s": 0.042, "Ga 4p": 0.48, "Al 3p": 0.49}}, "structure": {"cell": {"a": 13.027, "b": 5.42, "c": 8.613, "beta": 131.55}, "sites": [["Ba", "4i", 0.2531, 0, 0.8196], ["Zn", "4i", 0.2524, 0, 0.4142], ["Zn", "8j", 0.0394, 0.246, 0.2896], ["Ga", "2a", 0, 0, 0], ["Al", "2d", 0, 0.5, 0.5]], "relaxed_in": "r²SCAN", "starting_structure": "a calculated one from the Alexandria database"}, "ground_state": {"method": "r²SCAN", "program": "our DFT code", "energy_above_hull_meV_per_atom": 91, "magnetic_order": "none"}, "notes_on_the_results": {"notes": ["Within 1.5 eV of the Fermi level the density of states, per eV and atom and averaged over about 0.1 eV, is highest (0.54) at −1.05 eV. Within 1.5 eV of the Fermi level it is lowest (0.22) at −1.45 eV.", "The rest of the states lies in shells that aren't named, such as most elements' outer s, or in no orbital, as between the atoms. At the Fermi level it is so large that the named shells are a poor description. Most metals' empty p shells aren't projected on, so their neighbours' counts and shares take in part of that weight."]}, "run_times": {"this_property": ["Our DFT code, r²SCAN single point with density of states, 2 runs (10 atoms, 8×8×8 k-mesh, 14×14×14 k-mesh for the density of states): 69 to 84 s each on 16 vCPUs (AMD EPYC).", "Of these, the runs added for the analysis of the shells (methods run: r²SCAN) used 18 vCPU-minutes.", "Of these, the runs added for the analysis of the Fermi level (methods run: r²SCAN) used 22 vCPU-minutes.", "A calculation may also rest on runs that weren't added for it."]}}